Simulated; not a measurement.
{"formula": "NbMnCo", "space_group": "Imma", "property": "altermagnetism and spin splitting", "method": {"name": "r²SCAN", "program": "The DFT code and BoltzTraP2 26.3.1", "known_error": "Its classing of a given order agreed with a second analysis for all 137 antiferromagnets in our tests, and r²SCAN overstated the largest splitting by 40% in the one metal that we set against photoemission (Yang et al., arXiv:2405.12575)."}, "notes": ["The remaining notes are on the crystal's structure and ground state.", "r²SCAN puts the magnetic metals Cr, Fe and Co too low in energy beside many of their compounds, so one that has been made can seem unstable, most of all where that element is among its competing phases.", "r²SCAN can give a metal moments that are too large, or that the real one lacks, and can choose the wrong order."], "values": {"is_altermagnet": true, "largest_spin_moment_within_a_sphere_μB": 2.74, "wave_type": "d", "mean_splitting_in_the_top_1_eV_of_filled_states_eV": 0.153, "mean_splitting_in_the_bottom_1_eV_of_empty_states_eV": 0.17, "largest_splitting_in_those_filled_states_eV": 0.695, "largest_spin_polarisation_of_a_current_percent": 11, "is_clearly_below_other_sorts_of_order": null, "best_other_order_less_best_altermagnet_meV_per_magnetic_atom": 4.5}, "structure": {"cell": {"a": 4.789, "b": 4.912, "c": 6.809}, "sites": [["Nb", "4e", 0, 0.25, 0.6285], ["Mn", "4c", 0.25, 0.25, 0.25], ["Co", "4a", 0, 0, 0]], "relaxed_in": "r²SCAN", "starting_structure": "a calculated one from the Alexandria database"}, "ground_state": {"method": "r²SCAN", "program": "dft", "energy_above_hull_meV_per_atom": 101, "magnetic_order": "antiferromagnetic"}, "notes_on_the_results": {"notes": ["In the calculated order, spins are opposed in all of the Mn–Mn pairs at 2.39 Å. The real crystal's pattern can be another.", "It is an altermagnet, of d-wave type. No translation or inversion takes one spin's atoms to the other's, but a twofold rotation does. So the two spins' bands are split, with a sign that changes across two surfaces through Γ. Of the orders that were searched, the best that isn't an altermagnet lies 4.5 meV per Mn higher. An order that alternates from cell to cell is no altermagnet. For each of the 4 distinct ways to double the cell, the one that is most like this order was also run, with no atom moved from this order's own relaxed structure. The lowest of those, which alternates across the (011) planes, lies 76 meV per Mn higher. The energy that is given for the best other order counts the lowest of the doubled cells too.", "The splittings leave out spin–orbit coupling, and are between each band and the same band of the other spin at its k-point. A mean splitting is over a mesh of 1,009 k-points that is skewed to keep off the planes where symmetry allows no splitting. The largest splitting found in the top 1 eV of the filled states is 0.70 eV, between −0.56 and +0.14 eV from the Fermi level, at a point near k = (0.56, 0.12, 0.3). Bands are paired in order of energy, which understates a splitting where they cross. By BoltzTraP2, at 300 K and with one relaxation time for both spins, a current is polarised by up to 11%, one way roughly along [3 0 2] and the other way roughly along [3 0 −2]. Here k is in the reciprocal axes of the conventional cell."]}, "run_times": {"this_property": ["r²SCAN single point with band energies (6 atoms, 1,152 k-points, bands at 504 k-points, spin-polarised): 28 s on 16 vCPUs (AMD EPYC).", "BoltzTraP2, band interpolation and Boltzmann transport for one spin (6 atoms, 7 bands, 744 irreducible k-points): 5 s on 16 vCPUs (Intel Xeon).", "r²SCAN single point, 2 runs (spin-polarised): 17 s (6 atoms, 8×8×8 k-mesh) and 30 s (12 atoms, 256 k-points) on 4 vCPUs (AMD EPYC).", "r²SCAN single point, 3 runs (12 atoms, 256 k-points, spin-polarised): 18 to 31 s each on 16 vCPUs (AMD EPYC), summing to 80 s.", "Together these used 33 vCPU-minutes."]}}